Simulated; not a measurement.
{"film": "amorphous In–Ga–Zn oxide (In:Ga:Zn = 10:1:1)", "defect": "one added H", "method": "Plane-wave PAW DFT in VASP 6.6.1, with the potentials In_d, Ga_d_GW, Zn, O and H, at 450 eV, in a periodic amorphous cell of about 72 metal atoms, made self-consistent at the one k-point (¼, ¼, ¼). Each run begins with a rough one in PBEsol, which in a charged cell gives a BRMIX warning, as it starts from neutral atoms. Every run is a single point at a structure that r²SCAN relaxed in our DFT code, in a cell that a learned potential had quenched. A defect's structure is a minimum from a search about one site. It needn't be the lowest there, nor its charge the stable one. The cell has one defect for about 100 O, and a uniform background cancels any charge. Its O are matched to the perfect film's by the least movement, which also names any vacant site, and a distance from the defect is from the nearest of that site and its H. r²SCAN and LAK are meta-GGAs, and HSE06 is a screened hybrid. A shift is a core electron's binding energy, as XPS sees it, less its element's mean in the perfect cell. An initial-state shift has no hole, and is that of the depth of r²SCAN's 1s level, for the metals too. A shift with the hole comes from the cost in total energy of taking an electron from one atom's O 1s, In 3d, Ga 2p or Zn 2p shell and out of the cell, while the valence electrons relax, without spin, and the atoms and the other core electrons are held. That cost less the 1s level's depth is set against its mean over eight O, or two atoms of that metal, drawn at random from the perfect cell, and the difference is added to the initial-state shift. A defect's cell is aligned with the perfect one on the levels of the half of the atoms that lie furthest from the defect. The atoms described are any hydroxyl's O, the nearest metal to any H on metal and, where electrons are trapped, the nearby metal or pair of metals whose spheres gain most s electrons in r²SCAN. Beside an H, those must also match the metals that hold the electrons in our DFT code. If that leaves no O or no metal, the most changed one is added, which is that within 4 Å whose 1s level the defect moves most, up or down. In, Ga and Zn count as bonded to O within 2.65, 2.35 and 2.5 Å, and to H within 2.45, 2.2 and 2.25, and H to O within 1.3.", "film's_making": "The film is modelled by 7 cubic, periodic and stoichiometric cells of 177 atoms, with no surface and no hydrogen of their own. A learned potential cooled each from a melt, at 30 K/ps from 1,900 to 700 K, at no pressure. Most compositions were cooled more slowly, but those like this one then tend to crystallise. 1 more of this film's cells was dropped for beginning to crystallise. r²SCAN relaxed the cells to zero pressure, though a cube keeps a shear stress of about 1 GPa, and aged them: it put a vacancy (neutral, and +2) or a proton at each O, or a hydride beside each metal atom, relaxed, undid that and relaxed again, and kept any form that was over 0.04 eV lower with no O–O or metal–metal bond. A wider search can still find lower ones. A sputtered or ALD film isn't made so, and its structure may differ.", "known_errors": "An initial-state shift can have the wrong sign beside a defect: in our first 450 or so defects, r²SCAN's hole added 0.4 to 1.0 eV at a hydroxyl, and took 0.3 to 1.0 eV from a metal with trapped electrons, 0.2 ± 0.1 from a hydride's metal and 0.1 ± 0.2 from an O beside a vacancy. Beside a charged defect that was alone, with no free carriers, the shifts would be roughly 0.2 eV higher for each positive charge and lower for each negative one, which can be 100% of them, and that isn't added. The few drawn atoms leave the zero of the shifts with a hole unsure by about 0.04 eV, or 8% of a shift of 0.5 eV. In five defects' cells, a cutoff of 600 eV or four k-points moved r²SCAN's shifts by at most 0.01 eV, or 2% of their mean size. Between gases, such shifts were within about 5% of those of PySCF with all electrons, though each metal had only two or three gases. No larger cell was tried, and no second code has repeated a film.", "lab_check": "Against hydroxyls' measured O 1s shifts in eight crystalline hydroxides and oxyhydroxides, r²SCAN's were 14% (0.16 eV) off on average, mostly too small, which passes our bar of 25%. LAK's and HSE06's were 12% off. In amorphous InGaZnO₄, ZnGa₂O₄ and ZnAl₂O₄, seven separations of O 1s from a metal's line, less the same in that metal's own oxide, were 92% (0.23 eV) off in r²SCAN, which misses that bar, though the sources themselves scatter by 0.1 to 0.3 eV. The shifts of metal–metal bonds in GaSe and InSe had the right sign and were 33% too small, but are too few for a test. No shift at a vacancy or a hydride was checked.", "series": "XPS shifts: added H atoms in amorphous In–Ga–Zn oxide (In:Ga:Zn = 10:1:1)", "cell": {"name": "cell 7, site 153", "atoms_with_no_defect": "In60 Ga6 Zn6 O105", "side_Å": 13.43, "film's_density_g/cm³": 6.57}, "charge": "−1", "hydrogen_is": "a hydroxyl", "atoms_within_4_Å_of_the_defect_or_described_below,_by_their_numbers_in_this_cell,_xyz_in_Å": "H 177: 0.00 0.00 0.00; O 106: 0.17 -0.97 0.11; O 86: -0.73 1.50 -0.38; Ga 64: 0.97 -1.36 1.83; In 26: -1.91 -1.80 0.67; O 81: -1.80 -1.43 -1.50; O 153: 2.08 0.05 1.94; O 100: -0.56 -0.21 2.79; In 22: 0.11 -1.68 -2.31; In 11: -1.90 0.79 -1.99; O 172: -2.81 0.08 0.80; In 36: -1.87 1.74 1.44; O 148: 1.89 -0.62 -2.41; In 47: 0.57 3.11 -0.24; Zn 69: 0.98 1.34 2.93; O 175: 2.00 -2.69 0.90; In 4: 2.90 -1.75 -0.85; O 115: -0.14 2.77 2.14; O 99: -0.62 0.08 -3.55; O 159: 1.32 2.62 -2.34; O 139: 2.52 2.92 0.18; In 59: 3.52 1.27 1.06; O 145: 3.87 0.08 -0.59; O 78: 1.49 -3.23 -1.76; In 12: -0.85 -3.85 2.41", "about_this_form": ["A wider search in r²SCAN has since found a lower form at this site and charge.", "Its H is bonded as at charge +1, and metals nearby trap the two further electrons. Except in Ga-rich films with no In, such forms nearly always lie over their site's form at +1 in HSE06, even with the Fermi level at the conduction edge."], "atoms": [{"line": "O 1s of atom 106", "is": "a hydroxyl's O", "neighbours_(and_how_many_O_each_metal_has)": "Ga at 1.94 Å (5 O), In at 2.31 Å (4 O), In at 2.52 Å (6 O); H at 0.992 Å", "from_the_defect_Å": 0.99, "in_the_perfect_film": "Ga at 1.99 Å (5 O), In at 2.05 Å (6 O), In at 2.08 Å (6 O)", "moved_from_there_Å": 2.22, "initial-state_shift_in_r²SCAN_eV": 0.1, "of_which_the_change_from_the_perfect_film_eV": -0.04, "shift_with_the_hole_eV": {"r²SCAN": 0.66, "LAK": 0.75, "HSE06": 0.62}}, {"line": "In 3d of atom 26", "is": "a metal with a share of the trapped electrons", "neighbours": "O at 2.09, 2.20, 2.31 and 2.32 Å; nearest metal In at 2.89 Å", "from_the_defect_Å": 2.71, "in_the_perfect_film": "O at 2.05, 2.05, 2.23, 2.28, 2.38 and 2.40 Å; nearest metal Ga at 3.10 Å", "moved_from_there_Å": 0.6, "s_electrons_gained_in_r²SCAN": 0.15, "initial-state_shift_in_r²SCAN_eV": 0.22, "of_which_the_change_from_the_perfect_film_eV": 0.02, "shift_with_the_hole_eV": {"r²SCAN": -0.31, "LAK": -0.32, "HSE06": -0.35}}, {"line": "In 3d of atom 12", "is": "a metal with a share of the trapped electrons", "neighbours": "O at 2.16, 2.17, 2.25, 2.30 and 2.39 Å; nearest metal In at 2.89 Å", "from_the_defect_Å": 4.62, "in_the_perfect_film": "O at 2.08, 2.10, 2.12, 2.20, 2.27 and 2.46 Å; nearest metal Ga at 3.07 Å", "moved_from_there_Å": 0.49, "s_electrons_gained_in_r²SCAN": 0.07, "initial-state_shift_in_r²SCAN_eV": 0.31, "of_which_the_change_from_the_perfect_film_eV": 0.29, "shift_with_the_hole_eV": {"r²SCAN": -0.13, "LAK": -0.16, "HSE06": -0.18}}], "other_atoms_within_4_Å": {"columns": "the atom (and its neighbours), its distance from the defect in Å, its initial-state shift in r²SCAN, and the change in that from the perfect film, in eV", "rows": ["O 86 (In3) 1.71 -0.11 0.34", "Ga 64 (5 O) 2.48 -0.39 -0.01", "O 81 (In3Ga) 2.75 -0.08 -0.13", "O 153 (InGaZn) 2.85 -0.95 -0.30", "O 100 (InGaZn, was In2Ga) 2.85 -0.35 -0.24", "In 22 (6 O, was 5 O) 2.86 -0.16 0.00", "In 11 (5 O) 2.86 -0.02 0.15", "O 172 (In3) 2.92 -0.29 -0.15", "In 36 (5 O) 2.93 -0.37 0.17", "O 148 (In3) 3.13 -1.02 -0.10", "In 47 (6 O) 3.17 0.06 0.22", "Zn 69 (5 O, was 4 O) 3.37 -0.70 -0.27", "O 175 (In2Ga) 3.47 -0.60 0.08", "In 4 (6 O) 3.49 -0.40 0.16", "O 115 (In3Zn) 3.50 0.05 -0.01", "O 99 (In4) 3.61 -0.06 -0.01", "O 159 (In4) 3.75 -0.10 0.12", "O 139 (In3) 3.86 -0.54 0.23", "In 59 (6 O) 3.89 -1.12 -0.17", "O 145 (In3) 3.91 -0.92 -0.12", "O 78 (In4) 3.97 0.16 0.05"]}, "initial-state_shifts_in_r²SCAN_of_the_cell's_104_O_other_than_a_hydroxyl's": {"mean_change_from_the_perfect_film_of_the_13_within_4_Å_eV": -0.02, "greatest_eV": {"here": 0.95, "at_the_same_sites_in_the_perfect_film": 0.99}, "number_over_+0.8_eV": {"here": 2, "at_the_same_sites_in_the_perfect_film": 1}}, "rough_addition_to_the_shifts_beside_the_defect_if_it_were_alone,_with_no_background_or_free_carriers,_as_a_point_charge_in_the_film's_calculated_static_permittivity_eV": -0.18, "mean_seconds_for_one_hole_on_16_vCPUs,_with_the_last_two_starting_from_r²SCAN's_orbitals": {"the start in PBEsol": 245, "r²SCAN": 374, "LAK": 590, "HSE06": 2513}, "run_times": ["r²SCAN ground state, with core levels and field gradients, in VASP, 2 runs (177 to 178 atoms): 959 to 1,111 s each on 16 vCPUs (AMD EPYC).", "single points with a core hole in r²SCAN, then LAK, then HSE06, in VASP, 3 runs (178 atoms): 2,954 to 4,224 s each on 16 vCPUs (AMD EPYC).", "LAK ground state, with core levels and field gradients, in VASP (178 atoms): 998 s on 16 vCPUs (AMD EPYC).", "HSE06 ground state, with core levels and field gradients, in VASP (178 atoms): 2,409 s on 16 vCPUs (AMD EPYC)."]}